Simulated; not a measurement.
{"formula": "Pb2Bi2NiTi3O12", "space_group": "P1", "property": "altermagnetism and spin splitting", "method": {"name": "r²SCAN+U (U = 2.4 eV on Ni and 1.4 eV on Ti)", "program": "dft", "known_error": "Its classing of a given order agreed with a second analysis for all 137 antiferromagnets in our tests, so it is as sure as the calculated order and structure."}, "notes": ["The values leave out spin–orbit coupling.", "The remaining notes are on the crystal's structure and ground state.", "In our tests on oxides of divalent Mn or Ni, the gap in r²SCAN with a U was mostly too narrow, by up to 1.8 eV.", "With spin–orbit coupling a gap in r²SCAN+U is usually too narrow, so it needn't be nearer the real one than the gap without.", "r²SCAN+U can choose the wrong magnetic order, or give one to a crystal that really has none."], "caution": "The crystal's structure or ground state is in some doubt; see the notes after the results.", "values": {"is_altermagnet": false, "largest_spin_moment_within_a_sphere_μB": 1.67}, "structure": {"cell": {"a": 5.495, "b": 5.86, "c": 9.649, "alpha": 85.16, "beta": 73.58, "gamma": 62.65}, "sites": [["Pb", "1a", 0, 0, 0], ["Pb", "1a", 0.4993, 0.2505, 0.7312], ["Bi", "1a", 0.4784, 0.7941, 0.2597], ["Bi", "1a", 0.9399, 0.5126, 0.4918], ["Ni", "1a", 0.7929, 0.0876, 0.3538], ["Ti", "1a", 0.2701, 0.8394, 0.6108], ["Ti", "1a", 0.2831, 0.3404, 0.1044], ["Ti", "1a", 0.783, 0.5867, 0.8628], ["O", "1a", 0.0838, 0.1488, 0.6997], ["O", "1a", 0.0879, 0.6452, 0.7153], ["O", "1a", 0.0802, 0.3862, 0.9589], ["O", "1a", 0.1081, 0.8922, 0.4543], ["O", "1a", 0.0782, 0.6256, 0.2162], ["O", "1a", 0.1088, 0.1224, 0.2007], ["O", "1a", 0.5788, 0.3928, 0.9573], ["O", "1a", 0.5874, 0.8796, 0.9621], ["O", "1a", 0.5921, 0.8817, 0.4579], ["O", "1a", 0.6007, 0.6493, 0.7032], ["O", "1a", 0.6195, 0.4167, 0.4683], ["O", "1a", 0.5751, 0.1296, 0.2058]], "relaxed_in": "r²SCAN+U (U = 2.4 eV on Ni and 1.4 eV on Ti)", "starting_structure": "a calculated one from the Materials Project"}, "ground_state": {"method": "r²SCAN+U", "program": "dft", "energy_above_hull_meV_per_atom": 22, "magnetic_order": "antiferromagnetic"}, "notes_on_the_results": {"notes": ["In the calculated order, spins are opposed in all of the Ni–Ni pairs at 5.49 Å and in all at 5.86 Å. The real crystal's pattern can be another.", "It isn't an altermagnet, since a translation takes one spin's atoms to the other's, which makes the two spins' bands the same at every k-point. None of the orders that were searched is one.", "The remaining notes are on the crystal's structure and ground state.", "The crystal's relaxation moved far from the starting structure.", "The ground state's band edges weren't searched for again with spin–orbit coupling, so its gap with that may be too wide."]}}